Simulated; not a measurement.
{"formula": "Na2AuSb", "space_group": "Cmcm", "property": "spin–orbit splittings at the band edges", "method": {"name": "r²SCAN with spin–orbit coupling", "program": "dft", "known_error": "In our tests on 11 semiconductors with no atom heavier than tellurium, r²SCAN's split-off energies were typically 5% under the measured ones (in Carrier and Wei, arXiv:cond-mat/0403409), while its gaps are usually too narrow, and its spin splittings have had only one test against measurement (Sakano et al., arXiv:1205.3005)."}, "notes": ["The bands, and so the gap, were made self-consistent with spin–orbit coupling, with no atom moved.", "The crystal has an inversion, which with time reversal keeps every level twofold, so no band's spins are split.", "Coordinates of k are in the reciprocal axes of the conventional cell.", "The remaining notes are on the crystal's structure and ground state.", "Without spin–orbit coupling, a narrow gap in r²SCAN+rVV10 of a compound of Sb, Te, Hg or Tl can be too wide as well as too narrow.", "With spin–orbit coupling a gap in r²SCAN+rVV10 is usually too narrow, so it needn't be nearer the real one than the gap without."], "structure": {"cell": {"a": 9.181, "b": 7.519, "c": 5.82}, "sites": [["Na", "8g", 0.1784, 0.3365, 0.25], ["Au", "4a", 0, 0, 0], ["Sb", "4c", 0, 0.7019, 0.25]], "relaxed_in": "r²SCAN+rVV10", "starting_structure": "a measured one from the Crystallography Open Database"}, "values": {"r²SCAN_gap_without_the_coupling_eV": 0.52, "r²SCAN_gap_with_the_coupling_eV": 0.38, "valence_top_at": "zone-boundary point k = (1, 0, 0)", "conduction_bottom_at": "Γ", "valence_spin_splitting_meV": 0, "valence_spin_splitting_coefficient_α_eV_Å": 0, "conduction_spin_splitting_meV": 0, "conduction_spin_splitting_coefficient_α_eV_Å": 0}, "ground_state": {"method": "r²SCAN+rVV10", "program": "dft", "energy_above_hull_meV_per_atom": 0, "magnetic_order": "none"}, "notes_on_the_results": {"notes": ["Without the coupling, neither edge is a threefold level that lies clear of the other bands, so no split-off energy is given."]}, "run_times": {"this_property": ["r²SCAN single point, 2 runs (8 atoms): 9 s (48 k-points) and 17 s (192 k-points) on 4 vCPUs (Intel Xeon).", "r²SCAN single point with band energies, 2 runs (8 atoms, 120 k-points): 19 s (bands at 64 k-points) and 23 s (bands at 118 k-points) on 4 vCPUs (AMD EPYC).", "r²SCAN+SOC single point with band energies (8 atoms, 105 k-points, with a search for the band edges over many further k-points): 12 s on 16 vCPUs (AMD EPYC).", "Together these used 7.7 vCPU-minutes."]}}